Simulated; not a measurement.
{"formula": "AcPaSi2O8", "space_group": "I-4m2", "property": "refractive index and optical absorption", "method": {"name": "r²SCAN by independent particles, moved to HSE06's gap, without excitons, local fields, phonons or spin–orbit coupling", "program": "dft", "known_error": "In our tests on 54 crystals with direct gaps over 1.2 eV, it missed the refractive index measured below the gap by 3% on average, while Abbe numbers were about a quarter too high, and absorption near the edge was often only half the measured."}, "notes": ["If p, d or f levels of Pa form a band edge, spin–orbit coupling mixes them, which can brighten a weak or forbidden transition, though not one that parity forbids. r²SCAN misplaces the f levels of Pa, so the transitions from or to them are unreliable.", "The onsets share the error of HSE06's gap. In our three tests on gaps that end in an empty f level, HSE06 without spin–orbit coupling lay 0 to 1.1 eV above the measured optical gap.", "Coordinates of k are in the reciprocal axes of the conventional cell.", "The remaining notes are on the crystal's structure and ground state.", "Few compounds of Pa have been made, so a missing competing phase is likelier than usual.", "Where empty 5f levels set the gap, that in r²SCAN can be far narrower than a hybrid functional's, and we haven't tested it against measurement.", "With spin–orbit coupling a gap in r²SCAN is usually too narrow, so it needn't be nearer the real one than the gap without."], "caution": "Some of these results are doubtful; see the notes after them.", "structure": {"cell": {"a": 7.207, "c": 6.28}, "sites": [["Ac", "2a", 0, 0, 0], ["Pa", "2c", 0, 0.5, 0.25], ["Si", "2b", 0, 0, 0.5], ["Si", "2d", 0, 0.5, 0.75], ["O", "8i", 0.1869, 0, 0.6528], ["O", "8i", 0.3346, 0, 0.0729]], "relaxed_in": "r²SCAN", "starting_structure": "a calculated one from the Alexandria database"}, "values": {"refractive_index_at_long_wavelengths": 1.9, "electronic_permittivity": 3.62, "refractive_index_at_589_nm": 1.95, "refractive_index_at_589_nm_by_polarisation": {"across c": 1.92, "along c": 2.01}, "birefringence_at_long_wavelengths": 0.087, "birefringence_at_589_nm": 0.093, "abbe_number": 26, "onset_of_direct_absorption_at_1_per_μm_eV": 4.33, "onset_above_band_gap_eV": 0.05, "onset_of_direct_absorption_at_10_per_μm_eV": 4.46, "direct_absorption_at_589_nm_per_μm": 0, "efficiency_of_an_ideal_solar_cell_0.5_μm_thick_by_direct_absorption_percent": 0.0}, "ground_state": {"method": "r²SCAN", "program": "dft", "energy_above_hull_meV_per_atom": 75, "magnetic_order": "none"}, "notes_on_the_results": {"notes": ["Every transition is moved up by 1.33 eV, which makes the least direct gap 4.30 eV, as in HSE06. That is also its band gap, to within 0.02 eV.", "The transition across r²SCAN's least direct gap, at the zone-boundary point k = (0.5, 0, 0.5), is weak: its Kane energy 2|p|²/m is 0.03 eV, as a mean over polarisations (0.00 across c and 0.08 along c). No transition at that point up to 3.0 eV higher has a mean Kane energy of 1 eV.", "The polarisations' onsets lie close together: their spread, from where one reaches 1 per μm to where all do, is 0.05 eV.", "Up to 11 eV, the mean ε₂, smoothed by 0.1 eV, has peaks of 3.2 at 4.7 eV, 3.3 at 5.3 eV and 1.8 at 8.8 eV.", "Spin–orbit coupling, which is left out, narrows the least direct gap by 0.34 eV, and may move the onsets by as much."]}, "run_times": {"this_property": ["HSE06 single point with band energies (12 atoms, 4×4×4 k-mesh, bands at 1 k-point): 59 s on 16 vCPUs (Intel Xeon).", "r²SCAN single point with independent-particle optics, 2 runs (12 atoms, 5×5×5 k-mesh): 14 s (1 k-point for the optics, 44 empty bands) and 80 s (60 empty bands, k·p interpolation between the k-points) on 4 vCPUs (Intel Xeon).", "Together these used 22 vCPU-minutes."]}}